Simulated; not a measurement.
{"formula": "InF3", "space_group": "R-3c", "property": "a U for most anions' p and metals' d shells, and the gap", "method": {"name": "ACBN0, starting from the crystal as relaxed in r²SCAN", "program": "Octopus 16.4; Quantum ESPRESSO 7.5", "run_in": "PBEsol+U by ACBN0", "as_run": ["Octopus calculated a U, less its J, for each shell below, from its own orbitals and occupations by ACBN0, self-consistently in PBEsol, without spin or spin–orbit coupling and with no atom moved."], "by_quantity": ["band gap: PBEsol with ACBN0's U's"], "in_general": "ACBN0 gives most anions' p shells and most metals' filled or filling d shells a U, from their Hartree–Fock energy, self-consistently in PBEsol without spin–orbit coupling. Its orbitals aren't orthogonalised, which can change gaps by 1 eV. A magnet starts from its ground state's order, and its orbitals' states aren't searched. On 67 crystals, four magnetic, our tests missed measured gaps by 0.5 eV on average, and by up to 2.4. Octopus calculates the U's and the bands, and Quantum ESPRESSO checks the gap with the same U's. Our own scripts read the gaps from them."}, "notes": ["Octopus calculated a U, less its J, for each shell below, from its own orbitals and occupations by ACBN0, self-consistently in PBEsol, without spin or spin–orbit coupling and with no atom moved.", "Hubbard U: In 4d 10.49 and F 2p 11.32 eV. No other shell gets one. A state counts towards a U by its share on that shell, so the U is smaller, often by half, where the shell's band mixes with another.", "The band edges were sought on the k-mesh, and at the ground state's own edges and nearest valleys."], "values": {"band_gap_by_ACBN0_in_eV": 8.16, "mean_U_of_the_most_electronegative_anion's_p_shell_by_ACBN0_in_eV": 11.3}, "structure": {"cell": {"a": 5.296, "c": 14.602}, "sites": [["In", "6b", 0, 0, 0], ["F", "18e", 0.3671, 0, 0.25]], "relaxed_in": "r²SCAN", "starting_structure": "a measured one from the Crystallography Open Database"}, "notes_on_the_results": {"notes": ["Band gap: those U's give 8.16 eV (Quantum ESPRESSO, which checks it, gives 8.19 eV). It is indirect, and the least direct one is 8.17 eV. In plain PBEsol, on the same structure, the gap is 4.19 eV."]}, "run_times": {"this_calculation": ["Octopus, PBEsol ACBN0 self-consistent DFT+U ground state with a second run without U (8 atoms, 4×4×4 k-mesh, 32×34×32 real-space grid): 9.3 min on 16 vCPUs (AMD EPYC)."]}}